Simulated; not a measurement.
{"formula": "Hf(SO4)2", "space_group": "Pnma", "property": "Seebeck coefficient against doping and temperature", "of": {"carriers": "holes"}, "method": {"name": "Boltzmann equation at a constant relaxation time, on HSE06's bands with spin–orbit coupling, as our own script fitted them to its levels and r²SCAN's", "program": "The DFT code and BoltzTraP2 26.3.1", "known_error": "In our only tests with gaps over 1 eV in r²SCAN, on three oxides and TiCoSb, whose gaps reach 2.2 eV, it fell short of all 14 measured coefficients, typically by a third. Our checks add no k-points between the lines that a note describes, so a value can occasionally be off by several times what they show, above all where many bands cross near an edge, as in a supercell."}, "notes": ["Each mass is that of one parabolic band with as many holes and the same conductivity or Seebeck coefficient.", "The values without an axis are for grains of all orientations side by side.", "While one sign of carrier conducts, the coefficient depends on how the relaxation time changes with energy, and not on its length. The second set of values has scattering in proportion to the density of states, which in doped crystals missed measurements by more, nearly always falling short, and sometimes had the wrong sign.", "Doping only moves the Fermi level in the static crystal's bands, which is crude at 10²¹ per cm³. Phonon drag and polarons are left out, and whether the crystal can be so doped or so heated isn't calculated.", "The remaining notes are on the crystal's structure and ground state.", "The gap in r²SCAN is typically 20 to 30% too narrow, by our tests."], "caution": "Some of these results are doubtful; see the notes after them.", "structure": {"cell": {"a": 8.594, "b": 5.447, "c": 10.913}, "sites": [["Hf", "4c", 0.2448, 0.25, 0.1036], ["S", "4c", 0.1467, 0.25, 0.4072], ["S", "4c", 0.4986, 0.25, 0.6554], ["O", "4c", 0.07, 0.25, 0.9677], ["O", "4c", 0.1077, 0.25, 0.746], ["O", "4c", 0.2612, 0.25, 0.307], ["O", "4c", 0.4869, 0.25, 0.1428], ["O", "8d", 0.1057, 0.5327, 0.1621], ["O", "8d", 0.1674, 0.0287, 0.4825]], "relaxed_in": "r²SCAN", "starting_structure": "a calculated one from the Materials Cloud three-dimensional crystals database, as copied in the data set Massive Atomic Diversity"}, "values": {"net_doping_per_cm3": [1e+18, 1e+19, 1e+20, 1e+21], "seebeck_coefficient_microvolt_per_K": {"300 K": [756, 558, 361, 177], "600 K": [832, 634, 436, 239], "900 K": [865, 667, 468, 270]}, "seebeck_coefficient_with_scattering_by_density_of_states_microvolt_per_K": {"300 K": [676, 478, 282, 107], "600 K": [784, 586, 388, 197], "900 K": [839, 641, 443, 248]}, "seebeck_coefficient_by_axis_microvolt_per_K": {"a": {"300 K": [746, 548, 352, 173], "600 K": [830, 632, 434, 238], "900 K": [864, 665, 467, 269]}, "b": {"300 K": [747, 549, 352, 167], "600 K": [825, 626, 428, 232], "900 K": [861, 663, 464, 267]}, "c": {"300 K": [809, 611, 413, 215], "600 K": [null, null, null, null], "900 K": [null, null, null, null]}}, "conductivity_over_relaxation_time_1e18_per_ohm_m_s": {"300 K": [0.0037, 0.037, 0.36, 3.1], "600 K": [0.0022, 0.022, 0.21, 2.0], "900 K": [0.0016, 0.016, 0.16, 1.5]}, "conductivity_over_relaxation_time_by_axis_1e18_per_ohm_m_s": {"a": {"300 K": [0.0026, 0.026, 0.25, 2.0], "600 K": [0.0015, 0.015, 0.14, 1.3], "900 K": [0.0011, 0.011, 0.1, 1.0]}, "b": {"300 K": [0.0069, 0.069, 0.67, 5.6], "600 K": [0.0038, 0.038, 0.38, 3.5], "900 K": [0.0027, 0.027, 0.27, 2.5]}, "c": {"300 K": [0.0016, 0.016, 0.16, 1.6], "600 K": [null, null, null, null], "900 K": [null, null, null, null]}}, "fermi_level_below_the_valence_band_top_eV": {"300 K": [-0.17, -0.11, -0.05, 0.02], "600 K": [-0.4, -0.28, -0.16, -0.04], "900 K": [-0.65, -0.47, -0.29, -0.11]}, "conductivity_mass_in_electron_masses": {"300 K": [7.7, 7.7, 7.8, 9.1], "600 K": [13, 13, 13, 14], "900 K": [18, 18, 18, 19]}, "seebeck_mass_in_electron_masses": {"300 K": [7.6, 7.6, 7.7, 7.8], "600 K": [6.9, 6.9, 6.9, 6.7], "900 K": [5.9, 5.9, 5.9, 5.8]}, "highest_power_factor_over_relaxation_time_1e10_W_per_m_K2_s": {"300 K": 9.6, "600 K": 11, "900 K": 11}, "doping_at_that_power_factor_per_cm3": {"300 K": 1e+21, "600 K": 1e+21, "900 K": 1e+21}, "seebeck_coefficient_at_that_power_factor_microvolt_per_K": {"300 K": 177, "600 K": 239, "900 K": 270}, "gap_of_these_bands_eV": 6.22}, "ground_state": {"method": "r²SCAN", "program": "dft", "energy_above_hull_meV_per_atom": 0, "magnetic_order": "none"}, "notes_on_the_results": {"notes": ["The holes are so heavy that they may hop rather than move in bands, which the calculation assumes.", "The bands are r²SCAN's, corrected by a fit to HSE06's own levels at 36 k-points. Near the edges the fit misses a point that is left out of it by about 1 meV, on average.", "The bands have a gap of 6.22 eV, against a gap of 4.96 eV in r²SCAN with spin–orbit coupling.", "Within 0.3 eV of their top, the valence bands have maxima at Γ (one valley), at the zone-boundary point k = (0, 0, 0.5) (one valley, 0.01 eV lower), at Γ (one valley, 0.05 eV lower), at the zone-boundary point k = (0.5, 0.5, 0) (one valley, 0.12 eV lower) and further off at other points. Here k is in the reciprocal axes of the conventional cell. Valleys with a barrier of under 15 meV between them count as one. Where two bands cross, the interpolation can make the crossing look like a valley.", "The sums count the calculated bands' states within 1.2 eV of the band edges, with BoltzTraP2's limit on the Fermi function's argument (fd._FD_XMAX) set to 60. For the second set, our script finds the mean squared velocity at each energy in bins of 0.005 meV, on up to eight randomly shifted k-meshes.", "BoltzTraP2 interpolated the bands from 272 k-points that symmetry leaves distinct, and misses further points near the edges by about 1 meV. The crystal's lattice planes lie up to 10.9 Å apart, so each k-point near a band edge was put on a line of 12 across the zone, at right angles to those planes. As a check, the sums were repeated with lines of half as many, and with a Fourier series that is smoother from one line to the next, each time with other random shifts. That changes the given tables of Seebeck coefficients and conductivities by 4% or less, with a coefficient's size taken as at least 86 μV/K and at most 500. Any that it changes by over 5%, or doesn't give, is null, as is an axis's coefficient wherever its conductivity is. So is any mass or power factor that rests on one, or itself changes by over 10%, or whose best doping isn't settled.", "The highest power factor is sought among the dopings of 10¹⁷ to 10²¹ per cm³ that give the coefficient the carriers' own sign, and leave the Fermi level within 0.5 eV of the gap. At 300, 600 and 900 K it is still rising at one of those limits."]}, "run_times": {"this_property": ["r²SCAN+SOC single point with band energies, 7 runs (44 atoms, 24 k-points): from 47 s (bands at 6 k-points) to 2.1 min (bands at 29 k-points) on 16 vCPUs (Intel Xeon), summing to 10 min.", "Gaussian-process model of a hybrid's correction to the bands, 3 runs: 1 to 2 s each on 4 vCPUs (Intel Xeon), summing to 4 s.", "HSE06+SOC single point with band energies, 5 runs (44 atoms, 12 k-points, bands at 6 k-points, light settings): 12 to 19 min each on 8 vCPUs (Intel Xeon), summing to 80 min.", "r²SCAN+SOC single point with band energies, 5 runs (44 atoms, 24 k-points, bands at 42 k-points): 88 s to 3.3 min each on 16 vCPUs (Intel Xeon), summing to 13 min.", "BoltzTraP2, band interpolation and Boltzmann transport, 3 runs (44 atoms, 28 bands): from 28 s (194 irreducible k-points) to 36 s (272 irreducible k-points) on 4 vCPUs (AMD EPYC), summing to 93 s.", "BoltzTraP2, band interpolation and search for valleys (44 atoms, 28 bands, 110 irreducible k-points): 3 s on 4 vCPUs (AMD EPYC).", "Together these used 17 vCPU-hours."]}}